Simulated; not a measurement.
{"formula": "GaAl3N4", "space_group": "Cm", "property": "barrier to an ion's migration", "of": {"ion": "N", "charge": -3, "mechanism": "vacancy", "path": "the easiest"}, "method": {"name": "r²SCAN in a supercell, on paths from nudged elastic bands in the learned potential PET-MAD", "program": "The DFT code, with UPET 0.3.1 and ASE 3.30 for the paths"}, "notes": ["The barrier is the least energy, above the lowest form of one isolated vacancy, at which the hops that were found join into an endless path. The energy to make the vacancy, its binding to other defects, and zero-point motion are left out.", "The supercell has 72 atoms and repeats every 9.4 Å, with the crystal's lattice held. The vacancy is made by removing N³⁻, against a uniform background charge, so no polaron goes with it. A real vacancy may take a lower charge than that.", "The potential's own values come from structures that the learned potential PET-MAD relaxed and DFT didn't. The potential was trained on r²SCAN, and has no notion of charge.", "An element's sites are numbered in the order in which the structure lists them.", "Fixed settings of the search for hops, unless a run says otherwise: BFGS relaxes the defect's forms to 0.015 eV/Å or for 150 steps, whichever comes first. A band starts with 5 to 9 images between its ends, and has springs of 1 eV/Å² and the improved tangent. FIRE moves it to 0.3 eV/Å or for 25 steps, and then, with its top image climbing and looser limits for the others, to 0.04 eV/Å or for 80 steps. A band that passes a resting place is split there. A top image that hasn't settled is then moved on its own, by BFGS. A hop is given up if its ends relax to other places, if over 0.12 eV/Å is left on its top image, or if an atom jumps over 2.2 Å between images. In a larger cell BFGS relaxes each form and saddle to 0.01 eV/Å or for 110 steps, with a saddle kept from moving along its band. Any band still running 120 minutes into the search is stopped, and so is any relaxation at 180 minutes.", "Fixed settings of DFT's correction of a hop: it takes up to 10 quasi-Newton steps, which start from the potential's force constants and move no atom over 0.2 Å. They end once the next is predicted to change the energy by under 0.02 eV, or 0.06 after the last that is allowed, and that change is added. A saddle whose first forces reach 0.15 eV/Å (rms) is also tested by a step off it, if any step is left.", "The remaining notes are on the crystal's structure and ground state.", "The gap in r²SCAN is typically 20 to 30% too narrow, by our tests."], "caution": "Some of these results are doubtful; see the notes after them.", "structure": {"cell": {"a": 11.437, "b": 3.125, "c": 5.41, "beta": 118.23}, "sites": [["Ga", "2a", 0, 0, 0], ["Al", "2a", 0.2479, 0, 0.5825], ["Al", "2a", 0.4992, 0, 0.4999], ["Al", "2a", 0.7503, 0, 0.0836], ["N", "2a", 0.1937, 0, 0.1936], ["N", "2a", 0.4357, 0, 0.7633], ["N", "2a", 0.6886, 0, 0.6899], ["N", "2a", 0.9389, 0, 0.2791]], "relaxed_in": "r²SCAN", "starting_structure": "an ordered model of a disordered alloy, made by putting other elements into a structure from the Materials Project or the Crystallography Open Database and relaxing it with the learned potential PET-OMat"}, "values": {"barrier_eV": 2.98, "path_crosses_the_crystal": "along b", "hops_calculated_in_DFT": [{"between": "N2 and N2", "length_Å": 3.13, "direction": "along b", "saddle_above_the_lowest_form_eV": 2.98}, {"between": "N2 and N4", "length_Å": 3.06, "direction": "along ⟨011⟩", "saddle_above_the_lowest_form_eV": 3.0}, {"between": "N2 and N4", "length_Å": 3.18, "direction": "along ⟨011⟩", "saddle_above_the_lowest_form_eV": 3.07}, {"between": "N2 and N1", "length_Å": 3.02, "direction": "in the ac plane", "saddle_above_the_lowest_form_eV": 3.27}, {"between": "N2 and N1", "length_Å": 3.17, "saddle_above_the_lowest_form_eV": 3.39}, {"between": "N2 and N3", "length_Å": 3.1, "direction": "in the ac plane", "saddle_above_the_lowest_form_eV": 3.54}, {"between": "N4 and N1", "length_Å": 3.05, "saddle_above_the_lowest_form_eV": 3.6}, {"between": "N1 and N3", "length_Å": 3.12, "direction": "along ⟨011⟩", "saddle_above_the_lowest_form_eV": 3.62}, {"between": "N1 and N1", "length_Å": 3.13, "direction": "along b", "saddle_above_the_lowest_form_eV": 3.66}, {"between": "N1 and N3", "length_Å": 3.13, "direction": "along ⟨011⟩", "saddle_above_the_lowest_form_eV": 3.68}, {"between": "N4 and N3", "length_Å": 3.09, "saddle_above_the_lowest_form_eV": 3.71}, {"between": "N4 and N4", "length_Å": 3.13, "direction": "along b", "saddle_above_the_lowest_form_eV": 3.8}, {"between": "N2 and N3", "length_Å": 3.09, "saddle_above_the_lowest_form_eV": 3.83}, {"between": "N4 and N1", "length_Å": 3.16, "direction": "in the ac plane", "saddle_above_the_lowest_form_eV": 3.87}, {"between": "N3 and N3", "length_Å": 3.13, "direction": "along b", "saddle_above_the_lowest_form_eV": 4.34}, {"between": "N4 and N3", "length_Å": 3.12, "direction": "in the ac plane", "saddle_above_the_lowest_form_eV": 4.39}], "energy_above_the_lowest_form_eV": {"N2": 0.0, "N4": 0.52, "N1": 0.61, "N3": 0.92}, "neighbours_of_the_moving_ion": {"at_the_limiting_saddle": "1 Ga at 1.83 Å and 4 Al at 2.18 to 2.35 Å", "nearest_other_atom_there": "N at 2.55 Å", "nearest_Ga_there_had_they_not_moved": "1.60 Å", "nearest_Ga_when_it_is_on_its_lattice_site": "2 at 1.93 Å"}, "by_the_learned_potential_alone": {"barrier_without_size_correction_eV": 4.43, "energies_along_the_limiting_hop_without_size_correction_eV": [0.0, 1.24, 3.18, 4.43, 3.12, 1.25, 0.0], "limiting_hop_bows_by_Å": 0.5}}, "ground_state": {"method": "r²SCAN", "program": "dft", "energy_above_hull_meV_per_atom": 5, "magnetic_order": "none"}, "notes_on_the_results": {"notes": ["As the potential relaxes it in this supercell, without DFT, the vacancy is lowest at N2. It is 0.64 eV higher at N4, 0.64 eV higher at N1 and 1.28 eV higher at N3.", "The barrier isn't corrected for the strain between the defect and its periodic copies, which is often worth 0.1 eV. The potential's correction, from a cell of 288 atoms (13.8 Å), wasn't applied, since the potential is too far from r²SCAN here. By a sum over point charges, the charge's interaction with its copies makes the barrier too high by about 2.1 eV divided by the static permittivity, which wasn't calculated.", "On the potential's vacancy and saddle, r²SCAN found forces of 0.69 eV/Å (rms). Relaxing them in r²SCAN moved atoms by up to 0.50 Å. That took 4 steps for the vacancy and 5 steps for the saddle.", "By the potential alone, on structures that it relaxed and with its size corrections, joining hops into one network in the bc plane takes 0.36 eV more than its own easiest path.", "Joining hops into one network in all three directions takes 3.39 eV, by a calculation that rests partly on structures which only the potential relaxed.", "The saddle that limits the potential's easiest path in the larger cell lies there at 4.09 eV, against 4.43 eV in the supercell, so the cell's size may matter more than usual. The potential's own barrier is rough, as any over 3 eV is, since a potential learns few cells that are so squeezed.", "In the supercell the potential has 4.43 eV for the saddle that limits its own easiest path, and on the same structures, with no atom moved, a second potential, PET-OMat, has 3.71 eV.", "The search follows a limited number of forms and hops, and can miss a lower path. Of 24 candidate hops, 16 were followed to a saddle."]}, "run_times": {"this_property": ["The learned potential PET-MAD, relaxations and nudged elastic bands for a vacancy's hops (71 atoms, at least 16 paths, minima and saddles relaxed again with 287 atoms): 11 min on 16 vCPUs (Intel Xeon).", "The learned potential PET-MAD, finite-difference Hessian to precondition DFT's steps, 20 runs (71 atoms): 39 to 70 s each on 4 vCPUs, summing to 17 min.", "r²SCAN single point, 147 runs (71 atoms, 1 k-point, charged cell): 9 to 27 s each on 4 vCPUs, summing to 37 min.", "Together these used 6.5 vCPU-hours."]}}